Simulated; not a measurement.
{"formula": "CsNdP4O12", "space_group": "P2_1", "property": "electric field gradients and quadrupole couplings", "method": {"name": "r²SCAN", "program": "our DFT code", "known_error": "In our tests on 74 crystals, 83 quadrupole couplings of various elements lay typically 10% from the measured ones, and within 25% four times in five, though small ones can be far off."}, "notes": ["The gradients are for atoms at rest. Vzz is the tensor's principal value of largest size. A coupling is the size of eQVzz/h, for the isotope's tabulated quadrupole moment Q (Stone, IAEA, INDC(NDS)-0833, 2021). A site's number counts its element's sites in the structure's order.", "Any hyperfine field from the 4f moments of Nd is left out.", "The remaining notes are on the crystal's structure and ground state.", "A real form can lie above another if it is made at high pressure or temperature. DFT can also misrank two forms, as r²SCAN puts rutile above anatase, and hcp Co above bcc.", "Nd is calculated as trivalent, with its 4f electrons held in the core, so their moment and levels are left out. Its PAW file is pslibrary's, regenerated with an added f projector that was set by agreement with VASP.", "The gap in r²SCAN is usually too narrow, but the 4f levels that are left out, above all Pr's and Tb's, can really lie inside a wide gap, and make the real one narrower still."], "caution": "Some of these results are doubtful; see the notes after them.", "values": {"sites": {"Cs": {"Vzz_1e21_V_per_m2": -5.36, "asymmetry": 0.81, "isotope": "133Cs", "quadrupole_coupling_size_MHz": 0.444, "highest_NQR_line_MHz": 0.088}, "Nd": {"Vzz_1e21_V_per_m2": null}, "P1": {"Vzz_1e21_V_per_m2": -7.87, "asymmetry": 0.59}, "P2": {"Vzz_1e21_V_per_m2": -7.61, "asymmetry": 0.4}, "P3": {"Vzz_1e21_V_per_m2": -7.98, "asymmetry": 0.51}, "P4": {"Vzz_1e21_V_per_m2": -8.04, "asymmetry": 0.39}, "O1": {"Vzz_1e21_V_per_m2": 8.23, "asymmetry": 0.08, "Vzz_axis": "towards a neighbouring P", "isotope": "17O", "quadrupole_coupling_size_MHz": 5.09, "highest_NQR_line_MHz": 1.53}, "O2": {"Vzz_1e21_V_per_m2": 8.28, "asymmetry": 0.25, "Vzz_axis": "towards a neighbouring P", "isotope": "17O", "quadrupole_coupling_size_MHz": 5.12, "highest_NQR_line_MHz": 1.52}, "O3": {"Vzz_1e21_V_per_m2": 8.63, "asymmetry": 0.2, "Vzz_axis": "towards a neighbouring P", "isotope": "17O", "quadrupole_coupling_size_MHz": 5.34, "highest_NQR_line_MHz": 1.59}, "O4": {"Vzz_1e21_V_per_m2": 13.0, "asymmetry": 0.41, "Vzz_axis": "at 24° to its shortest bond (to P)", "isotope": "17O", "quadrupole_coupling_size_MHz": 8.03, "highest_NQR_line_MHz": 2.34}, "O5": {"Vzz_1e21_V_per_m2": 13.2, "asymmetry": 0.44, "Vzz_axis": "at 24° to its shortest bond (to P)", "isotope": "17O", "quadrupole_coupling_size_MHz": 8.15, "highest_NQR_line_MHz": 2.36}, "O6": {"Vzz_1e21_V_per_m2": 14.4, "asymmetry": 0.34, "Vzz_axis": "at 17° to its shortest bond (to P)", "isotope": "17O", "quadrupole_coupling_size_MHz": 8.91, "highest_NQR_line_MHz": 2.61}, "O7": {"Vzz_1e21_V_per_m2": 7.93, "asymmetry": 0.24, "Vzz_axis": "towards a neighbouring P", "isotope": "17O", "quadrupole_coupling_size_MHz": 4.91, "highest_NQR_line_MHz": 1.46}, "O8": {"Vzz_1e21_V_per_m2": 8.36, "asymmetry": 0.19, "Vzz_axis": "towards a neighbouring P", "isotope": "17O", "quadrupole_coupling_size_MHz": 5.17, "highest_NQR_line_MHz": 1.54}, "O9": {"Vzz_1e21_V_per_m2": 8.7, "asymmetry": 0.06, "Vzz_axis": "towards a neighbouring P", "isotope": "17O", "quadrupole_coupling_size_MHz": 5.39, "highest_NQR_line_MHz": 1.62}, "O10": {"Vzz_1e21_V_per_m2": 8.29, "asymmetry": 0.17, "Vzz_axis": "towards a neighbouring P", "isotope": "17O", "quadrupole_coupling_size_MHz": 5.13, "highest_NQR_line_MHz": 1.53}, "O11": {"Vzz_1e21_V_per_m2": 8.79, "asymmetry": 0.11, "Vzz_axis": "towards a neighbouring P", "isotope": "17O", "quadrupole_coupling_size_MHz": 5.44, "highest_NQR_line_MHz": 1.63}, "O12": {"Vzz_1e21_V_per_m2": 13.1, "asymmetry": 0.42, "Vzz_axis": "at 24° to its shortest bond (to P)", "isotope": "17O", "quadrupole_coupling_size_MHz": 8.08, "highest_NQR_line_MHz": 2.35}}}, "structure": {"cell": {"a": 7.165, "b": 9.234, "c": 8.832, "beta": 99.6}, "sites": [["Cs", "2a", 0.1704, 0.0002, 0.1759], ["Nd", "2a", 0.2989, 0.1646, 0.6973], ["P", "2a", 0.1453, 0.5369, 0.5427], ["P", "2a", 0.1927, 0.5919, 0.2267], ["P", "2a", 0.4164, 0.3915, 0.0699], ["P", "2a", 0.4405, 0.773, 0.6256], ["O", "2a", 0.0091, 0.1369, 0.8164], ["O", "2a", 0.0405, 0.1116, 0.4918], ["O", "2a", 0.1579, 0.4004, 0.632], ["O", "2a", 0.225, 0.4653, 0.1099], ["O", "2a", 0.2247, 0.5054, 0.3867], ["O", "2a", 0.2919, 0.6467, 0.6386], ["O", "2a", 0.3455, 0.702, 0.2335], ["O", "2a", 0.3466, 0.9157, 0.5937], ["O", "2a", 0.36, 0.3194, 0.9204], ["O", "2a", 0.4244, 0.9972, 0.9087], ["O", "2a", 0.4216, 0.2198, 0.4696], ["O", "2a", 0.4532, 0.2671, 0.198]], "relaxed_in": "r²SCAN", "starting_structure": "a calculated one from the Materials Project"}, "ground_state": {"method": "r²SCAN", "program": "our DFT code", "energy_above_hull_meV_per_atom": 7, "magnetic_order_without_4f_moments": "none"}, "notes_on_the_results": {"notes": ["In 10²¹ V/m², Vzz comes out as −9.44 (asymmetry 0.82) at Nd. That isn't given as a value, since the 4f electrons are frozen as a round shell, which leaves out their own gradient.", "By Löwdin's projections, O12's p orbital along the axis of Vzz holds 1.48 electrons, and the two across it 1.80 each on average; O5's p orbital along the axis of Vzz holds 1.48 electrons, and the two across it 1.80 each on average; O6's p orbital along the axis of Vzz holds 1.48 electrons, and the two across it 1.82 each on average. These counts move charge from anions to cations, so they compare only between sites with like neighbours, and to about 0.03 electron. In our tests such counts followed large changes of a gradient, but not always those of about 10%.", "Where the asymmetry is near 1, Vzz's sign and axis say little.", "The remaining notes are on the crystal's structure and ground state.", "The crystal lies 7 meV per atom above another structure of this formula, a measured one (COD 1541197) in space group P2_1/c."]}, "run_times": {"this_property": ["Our DFT code, r²SCAN single point with electric field gradients (36 atoms, 72 k-points): 42 s on 16 vCPUs (AMD EPYC).", "Our DFT code, r²SCAN single point (36 atoms, 72 k-points): 46 s on 16 vCPUs (AMD EPYC).", "Together these used 23 vCPU-minutes."]}}